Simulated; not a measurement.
{"formula": "BaPtBi2", "space_group": "Cmmm", "property": "electric field gradients and quadrupole couplings", "method": {"name": "r²SCAN+rVV10", "program": "dft", "known_error": "These runs use's own PAW data, which differ from the ground state's."}, "notes": ["Spin–orbit coupling is left out, which can move the gradients at and beside Pt and Bi. In our tests it moved some heavy elements' by next to nothing, and Bi's in Bi₂Se₃ by over half.", "We haven't compared a gradient at Pt with measurement, so the known error doesn't cover it."], "caution": "Some of these results are doubtful; see the notes after them.", "values": {"sites": {"Ba": {"Vzz_1e21_V_per_m2": -5.67, "asymmetry": 0.31, "isotope": "137Ba", "quadrupole_coupling_size_MHz": 32.4, "highest_NQR_line_MHz": 16.4}, "Pt": {"Vzz_1e21_V_per_m2": 33.5, "asymmetry": 0.32}, "Bi": {"Vzz_1e21_V_per_m2": 49.0, "asymmetry": 0.32, "Vzz_axis": "along a", "isotope": "209Bi", "quadrupole_coupling_size_MHz": 500, "highest_NQR_line_MHz": 82.7}}}, "structure": {"cell": {"a": 6.278, "b": 8.891, "c": 4.395}, "sites": [["Ba", "2a", 0, 0, 0], ["Pt", "2b", 0.5, 0, 0], ["Bi", "4j", 0, 0.3099, 0.5]], "relaxed_in": "r²SCAN+rVV10", "starting_structure": "a calculated one from the Alexandria database"}, "ground_state": {"method": "r²SCAN+rVV10", "program": "dft", "energy_above_hull_meV_per_atom": 12, "magnetic_order": "none"}, "notes_on_the_results": {"notes": ["The gradients are for atoms at rest. Vzz is the tensor's principal value of largest size. A coupling is the size of eQVzz/h, for the isotope's tabulated quadrupole moment Q (Stone, IAEA, INDC(NDS)-0833, 2021, and for Bi arXiv:2503.19488).", "By Löwdin's projections in the DFT code, Bi's p orbital along the axis of Vzz holds 1.00 electrons, and the two across it 1.17 each on average. These counts move charge from anions to cations, so they compare only between sites with like neighbours, and to about 0.03 electron. In our tests an imbalance of under 0.2 electron followed the gradient poorly.", "The gradient at Pt is what is left of large parts that cancel.", "At Ba and Pt, a coarser mesh of k-points may change the gradient by up to a quarter, or by 0.04 × 10²¹ V/m² where it is small.", "The remaining notes are on the crystal's structure and ground state.", "The crystal lies 12 meV per atom above another structure of this formula, one built by analogy with a form of BaPtAs₂, in space group Cmcm."]}, "run_times": {"this_property": ["r²SCAN+rVV10 single point with electric field gradients (4 atoms, 8,424 k-points): 2.5 min on 4 vCPUs (Intel Xeon).", "r²SCAN+rVV10 single point with electric field gradients on a coarser k-mesh as a check (4 atoms, 3,380 k-points): 70 s on 4 vCPUs (Intel Xeon).", "r²SCAN+rVV10 single point (4 atoms, 1,872 k-points): 9 s on 16 vCPUs (AMD EPYC).", "Together these used 17 vCPU-minutes."]}}